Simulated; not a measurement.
{"formula": "Sr2ZnTaO6", "space_group": "C2/m", "property": "relaxed structure and formation energy", "method": {"name": "r²SCAN", "program": "dft", "known_error": "On oxides and halides in our tests, it missed measured formation enthalpies by 0.07 eV per atom and volumes by 1% on average. Its competing phases and elements may have used any of our builds. Put on one zero, their energies agreed within 0.13 meV per atom in nine of ten, but about one magnetic run in fifty ended in another state."}, "notes": ["A learned potential took the relaxation's first steps, and DFT finished it. No distortion of lower symmetry was looked for, except any that an order of spins or orbitals brings, so the crystal may be unstable against one.", "The values with spin–orbit coupling rest on a further run, with no atom moved and the spins started along c. All the others leave it out.", "The hull is built from a list of measured and predicted phases of these elements, in the same method. Most of those were relaxed by a learned potential and then loosely by DFT, which in a few left the potential's cell as it was.", "In our tests the cohesive energies of 22 transition metals missed by 0.4 eV per atom on average, and a compound carries its elements' errors in proportion.", "The states at the Fermi level are averaged over about 0.1 eV.", "A label such as O1 counts that element's sites, in the structure's order.", "The formation energy is relative to fcc Sr (ferromagnetic in r²SCAN, unlike the real metal; the moments lower that metal by about 8 meV per Sr atom), hcp Zn, bcc Ta and O₂ molecules.", "Our list of phases has no other structure of this formula, so none was compared.", "r²SCAN can give a metal moments that are too large, or that the real one lacks, and can choose the wrong order."], "caution": "Some of these results are doubtful; see the notes after them.", "values": {"formation_energy_eV_per_atom": -2.732, "energy_above_hull_meV_per_atom": 69, "cohesive_energy_eV_per_atom": 5.74, "band_gap_eV": 0.0, "states_at_fermi_level_per_eV_per_atom": 0.34, "unenhanced_sommerfeld_coefficient_mJ_per_K2_per_mol_of_atoms": 0.81, "density_g_per_cm3": 6.82, "volume_Å3_per_atom": 12.6, "magnetic_order": "ferromagnetic", "kind_of_order_is_decided_in_this_method": true, "net_moment_μB_per_formula_unit": 1.0, "formation_energy_with_spin_orbit_eV_per_atom": -2.731, "band_gap_with_spin_orbit_eV": 0.0, "states_at_fermi_level_with_spin_orbit_per_eV_per_atom": 0.36, "dimensions_of_bonding": 3, "is_polar": false, "nearest_neighbours_Å": {"Ta–O": 1.97, "Zn–O": 2.03, "Sr–O": 2.54}, "neighbours": {"Sr": "12 O at 2.54 to 3.12 Å [SrO₁₂ cuboctahedron]", "Zn": "6 O (2 at 2.03 and 4 at 2.04 Å) [ZnO₆ octahedron]", "Ta": "6 O at 1.97 Å [TaO₆ octahedron]", "O1": "1 Ta at 1.97 Å, 1 Zn at 2.03 Å (Ta–O–Zn 162°) and 4 Sr (1 at 2.54, 2 at 2.83 and 1 at 3.12 Å)", "O2": "1 Ta at 1.97 Å, 1 Zn at 2.04 Å (Ta–O–Zn 167°) and 4 Sr (2 at 2.65 and 2 at 2.98 Å)"}, "shortest_distances_of_other_pairs_Å": {"Sr–Zn": 3.43, "Sr–Ta": 3.44, "Sr–Sr": 3.95, "Zn–Ta": 3.96}, "lowest_mixture_of_other_formulas": [{"formula": "Sr3ZnTa2O9", "space_group": "P-3m1", "share_of_atoms": 0.75, "formation_energy_eV_per_atom": -3.097, "structure_is_from": "the Materials Project"}, {"formula": "SrO2", "space_group": "C2/c", "share_of_atoms": 0.15, "formation_energy_eV_per_atom": -2.097, "structure_is_from": "OQMD"}, {"formula": "ZnO", "space_group": "P6_3mc", "share_of_atoms": 0.1, "formation_energy_eV_per_atom": -1.636, "structure_is_from": "the Materials Project"}], "energy_above_that_mixture_meV_per_atom": 69}, "structure": {"cell": {"a": 9.741, "b": 5.614, "c": 5.667, "beta": 125.6}, "sites": [["Sr", "4i", 0.2507, 0, 0.7537], ["Zn", "2a", 0, 0, 0], ["Ta", "2d", 0, 0.5, 0.5], ["O", "4i", 0.2539, 0, 0.3079], ["O", "8j", 0.0283, 0.2536, 0.7733]], "relaxed_in": "r²SCAN", "before_relaxation": {"source": "a calculated one from the Open Quantum Materials Database", "space_group": "C2/m", "cell": {"a": 9.787, "b": 5.613, "c": 5.682, "beta": 125.42}, "sites": [["Sr", "4i", 0.2516, 0, 0.7562], ["Zn", "2a", 0, 0, 0], ["Ta", "2d", 0, 0.5, 0.5], ["O", "4i", 0.2552, 0, 0.317], ["O", "8j", 0.0328, 0.2529, 0.7781]]}}, "notes_on_the_results": {"notes": ["Through its 12 O, Sr shares faces with 6 Sr, 4 Zn and 4 Ta, and corners with 12 Sr. Through its 6 O, Zn shares faces with 8 Sr, and corners with 6 Ta. Through its 6 O, Ta shares faces with 8 Sr, and corners with 6 Zn.", "The SrO₂ in the mixture lies 9 meV per atom below a measured form, which is in space group I4/mmm (COD 1010114).", "The crystal's carriers and moments are those of holes in its anions' p bands. A functional without exact exchange spreads such holes too far, and so can a hybrid on the same symmetric structure. A real crystal would probably trap them, on single anions or in bonds between two, and not be a magnetic metal."]}, "run_times": {"relaxation_and_ground_state": ["The learned potential PET-MAD, first guess at the structure, which DFT may not use (10 atoms): 13 s on 4 vCPUs (AMD EPYC).", "r²SCAN single point, 11 runs (10 atoms): from 7 s (4×4×4 k-mesh, spin-polarised) to 16 s (5×5×5 k-mesh, spin-polarised, light settings) on 4 vCPUs, summing to 94 s.", "r²SCAN single point, 14 runs: from 8 s (20 atoms, 72 k-points, spin-polarised, light settings) to 31 s (20 atoms, 90 k-points, spin-polarised, light settings) on 16 vCPUs, summing to 4.5 min.", "r²SCAN relaxation, 2 runs (10 atoms, 300 k-points, 5 steps): 5 s and 19 s (spin-polarised) on 16 vCPUs.", "r²SCAN single point with band energies, 2 runs (10 atoms, 700 k-points, spin-polarised): 9 s (bands at 22 k-points) and 26 s (bands at 476 k-points) on 16 vCPUs.", "r²SCAN single point with density of states (10 atoms, 5×5×5 k-mesh, 10×10×10 k-mesh for the density of states, spin-polarised): 13 s on 16 vCPUs (Intel Xeon).", "r²SCAN+SOC single point with density of states (10 atoms, 5×5×5 k-mesh, 10×10×10 k-mesh for the density of states): 54 s on 16 vCPUs (Intel Xeon).", "Together these used 1.9 vCPU-hours."]}}